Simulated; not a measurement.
{"formula": "CrWO4", "space_group": "Cmmm", "property": "surface energy and band edges", "of": {"face": "(1 0 0)", "termination": "O, with CrWO2 at 1.91 Å beneath it as cut"}, "method": {"name": "r²SCAN+U (U = 1 eV on Cr and 3 eV on W) on a slab", "program": "dft"}, "notes": ["Those differ slightly, which adds to the error of any difference between the runs, and can by itself fail a check.", "The cut isn't flat, but goes round some atoms.", "The cut breaks 19.9 Cr–O (2.01 Å) bonds per nm², for the two new faces together.", "In the slab, the orbitals that have a U started from the crystal's own filling. The free atoms were slightly shaken. The outer ions' other fillings weren't searched, and one may lie lower.", "The slab is bare and stoichiometric. A learned potential (PET-OMat) chose its cut and starting positions, from which r²SCAN+U relaxed it.", "The values leave out spin–orbit coupling.", "The remaining notes are on the crystal's structure and ground state.", "The gap in r²SCAN+U may be too narrow, but a U on Mo or W can also open a gap in a crystal that is really a metal.", "The magnetic orders were compared without spin–orbit coupling, which is strong on W, and can change which is lowest.", "r²SCAN+U can choose the wrong magnetic order, or give one to a crystal that really has none."], "caution": "Some of these results are doubtful; see the notes after them.", "values": {"surface_energy_J_per_m2": null, "ionisation_energy_eV": null, "electron_affinity_eV": null}, "structure": {"cell": {"a": 6.367, "b": 6.48, "c": 3.109}, "sites": [["Cr", "2a", 0, 0, 0], ["W", "2c", 0.5, 0, 0.5], ["O", "4h", 0.1997, 0, 0.5], ["O", "4i", 0, 0.305, 0]], "relaxed_in": "r²SCAN+U (U = 1 eV on Cr and 3 eV on W)", "starting_structure": "a calculated one from the Materials Project", "slab": {"atoms": 24, "thickness_A": 12.7, "surface_cell": {"a": 3.11, "b": 6.48, "gamma": 90.0}}}, "ground_state": {"method": "r²SCAN+U", "program": "dft", "energy_above_hull_meV_per_atom": 0, "magnetic_order": "ferromagnetic"}, "notes_on_the_results": {"notes": ["The slab, or the cell that it's set against, may not have kept the crystal's state of spins and orbitals, since the slab has under a quarter of that cell's gap. So its figures are unreliable, and none is given as a value.", "The remaining notes are on the crystal's structure and ground state.", "The gap depends on the magnetic order: on the k-points of the final runs in r²SCAN+U, an order with opposed spins at +12.1 meV per Cr or W atom has a gap about 0.5 eV wider than the given order's.", "A U works against bonds between atoms of Mo or W, and favours moments in their place: in our tests with r²SCAN, it removed the pairs of MoO₂'s measured structure, and took the real La₂Mo₂O₇ from 9 to 67 meV per atom above the hull. Here such atoms have moments and lie near enough to bond, so those moments, the structure and any gap may be false, and the crystal may seem more stable than it is."], "on_the_method": {"known_error": "None applies, since it gives no value."}}, "run_times": {"this_property": ["The learned potential PET-OMat, first guess at the structure, which DFT may not use (6 atoms): 13 s on 4 vCPUs (AMD EPYC).", "The learned potential PET-OMat, screening and relaxations of candidate slabs, 3 runs (at most 96 atoms): from 32 s (1 face) to 5.3 min (13 faces) on 16 vCPUs, summing to 6.5 min.", "r²SCAN+U relaxation in a fixed cell, 9 runs (spin-polarised): from 23 s (6 atoms, 550 k-points, 6 steps) to 2.2 min (24 atoms, 72 k-points, cell with vacuum, 6 steps) on 16 vCPUs (AMD EPYC), summing to 11 min.", "r²SCAN+U single point, 3 runs (6 atoms, spin-polarised): from 21 s (550 k-points) to 35 s (588 k-points) on 4 vCPUs (AMD EPYC), summing to 78 s.", "r²SCAN+U single point, 7 runs (spin-polarised): from 18 s (24 atoms, 12 k-points, cell with vacuum) to 2.6 min (24 atoms, 162 k-points, cell with vacuum) on 16 vCPUs (AMD EPYC), summing to 8.2 min.", "r²SCAN+U single point with band energies (36 atoms, 42 k-points, bands at 38 k-points, spin-polarised, cell with vacuum): 2.4 min on 16 vCPUs (AMD EPYC).", "r²SCAN+U single point with band energies, 2 runs (6 atoms, bands at 1 k-point, spin-polarised): 8 s (128 k-points) and 14 s (432 k-points) on 4 vCPUs (AMD EPYC).", "HSE06 single point (6 atoms, 128 k-points, spin-polarised): 14 s on 16 vCPUs (AMD EPYC).", "PBEsol+U single point, 2 runs (6 atoms, 54 k-points, spin-polarised): 5 to 6 s each on 4 vCPUs (AMD EPYC).", "PBEsol+U search for the lowest filling of the orbitals (6 atoms, 54 k-points, spin-polarised, light settings): 10 s on 4 vCPUs (AMD EPYC).", "HSE06 single point, 2 runs (spin-polarised): 29 s (6 atoms, 128 k-points) and 16 min (24 atoms, 12 k-points, cell with vacuum) on 16 vCPUs (AMD EPYC).", "HSE06 single point with band energies (6 atoms, 128 k-points, bands at 3 k-points, spin-polarised): 15 s on 16 vCPUs (AMD EPYC).", "Together these used 12 vCPU-hours.", "These runs were for 3 cuts of its faces together."]}}